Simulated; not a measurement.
{"formula": "Na2CoAuO4", "space_group": "Amm2", "property": "effective masses", "method": {"name": "r²SCAN+U without spin–orbit coupling or phonons, as the bare bands' conductivity masses, averaged over each edge's carriers at 300 K", "program": "The DFT code and BoltzTraP2 26.3.1"}, "notes": ["A carrier's mass is the harmonic mean over directions.", "The distance to the next band is the least at one k-point, among the states within 0.1 eV of the edge.", "The masses are averaged over magnetic domains.", "Spin–orbit coupling on its heavy atoms can change the masses markedly.", "The moments are held in their order, which a real crystal may have lost at 300 K. Another order, even of nearly the same energy, can halve or double a heavy mass.", "These masses can depend strongly on the U, and with the same U two codes differed by a quarter in one of our tests. Real carriers in such a crystal may hop as small polarons, which are left out.", "The remaining notes are on the crystal's structure and ground state.", "In our tests on oxides, the gap in r²SCAN with a U missed measured ones by 0.5 eV on average, and was about as often too wide as too narrow.", "r²SCAN+U can choose the wrong magnetic order, or give one to a crystal that really has none."], "caution": "Some of these results are doubtful; see the notes after them.", "values": {"electron_mass_mₑ": 2.1, "electron_masses_by_direction_mₑ": {"along c": 1.4, "along a": 1.8, "along b": 5.8}, "electron_density_of_states_mass_mₑ": 2.2, "effective_density_of_conduction_states_at_300_K_per_cm3": 8.3e+19, "distance_to_the_next_conduction_band_of_its_spin_eV": 0.14, "hole_mass_mₑ": 5.1, "hole_masses_by_direction_mₑ": {"along b": 3.7, "along a": 5.0, "along c": 8.4}, "hole_density_of_states_mass_mₑ": 6.4, "effective_density_of_valence_states_at_300_K_per_cm3": 4.1e+20, "distance_to_the_next_valence_band_of_its_spin_eV": 0.03}, "structure": {"cell": {"a": 5.669, "b": 3.542, "c": 11.061}, "sites": [["Na", "2a", 0, 0, 0], ["Na", "2b", 0.5, 0, 0.4326], ["Co", "2a", 0, 0, 0.7182], ["Au", "2b", 0.5, 0, 0.7124], ["O", "4c", 0.2254, 0, 0.5994], ["O", "4c", 0.2371, 0, 0.8315]], "relaxed_in": "r²SCAN+U (U = 2.3 eV on Co)", "starting_structure": "a calculated one from the Open Quantum Materials Database"}, "ground_state": {"method": "r²SCAN+U", "program": "dft", "energy_above_hull_meV_per_atom": 86, "magnetic_order": "antiferromagnetic"}, "notes_on_the_results": {"notes": ["The magnetic cell is twice as large as the crystal's primitive cell. That folds the bands, so the next band can be the same one, brought from another wavevector."], "on_the_method": {"known_error": "We have no test on magnets or on bands as narrow as its holes', whose masses depend strongly on the functional and the U, and whose real carriers often hop as small polarons."}}, "run_times": {"this_property": ["r²SCAN+U single point with band energies, 5 runs (16 atoms, 192 k-points, spin-polarised): from 38 s (bands at 264 k-points) to 2.2 min (bands at 320 k-points) on 16 vCPUs, summing to 7.6 min.", "BoltzTraP2, band interpolation and Boltzmann transport (16 atoms, 14 bands, 590 irreducible k-points): 11 s on 4 vCPUs (AMD EPYC).", "Together these used 2.0 vCPU-hours."]}}